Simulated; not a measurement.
{"formula": "BaZrS3", "space_group": "Pnma", "property": "point defect", "of": {"defect": "interstitial H"}, "method": {"name": "r²SCAN+rVV10 supercell at one k-point, searched from several starting structures in PBEsol, corrected for its size, and set against HSE06's band edges", "program": "VASP 6.6.1, with our DFT code for the band edges and the permittivity, and pydefect 0.10.1 for the correction", "known_error": "Hydrogen's levels were 0.07 eV from measured ones on average in eight semiconductors; formation energies were 0.5 eV off for Schottky and Frenkel pairs, nearly all in halides, and a like calculation of neutral oxygen vacancies was 0.8 eV off."}, "notes": ["Charges from +1 to −1 were calculated, in a supercell of 60 atoms whose images lie 10.0 Å apart. There, at one mean-value k-point, away from Γ, VASP relaxed twelve defect structures with PBEsol, and then, with r²SCAN+rVV10, the best at each charge that the defect held. A relaxation stops, often at its first step in the second functional, once it is predicted to gain under 4 meV more in the first or 8 meV in the second, and that gain is counted. One that runs out of steps may have up to 50 meV left. The size correction (after Kumagai and Oba) uses a static permittivity of 59 to 66 by axis.", "Only its likeliest places were calculated, so a lower one may have been missed. Only the nearest neighbours are listed, so longer bonds may be left out.", "The remaining notes are on the crystal's structure and ground state.", "The gap in r²SCAN+rVV10 is typically 20 to 30% too narrow, by our tests."], "values": {"host_band_gap_eV": 1.81, "stable_charges": [1, 0], "transition_levels": [{"charges": "+1/0", "above_valence_band_eV": 1.81, "below_conduction_band_eV": 0.0, "kind": "shallow donor"}], "formation_energy_with_fermi_level_at_valence_band_top_eV": {"+1": -0.27, "0": 1.54, "-1": 3.88}, "formation_energy_with_fermi_level_in_mid_gap_eV": 0.64, "growth_for_these_energies": {"favours_the_defect": "most", "chemical_potentials_from_elements_at_0_K_eV": {"H": -0.71}, "in_equilibrium_with": ["H₂ gas at 1000 K and 1 bar"]}}, "structure": {"cell": {"a": 7.098, "b": 9.993, "c": 7.011}, "sites": [["Ba", "4c", 0.0467, 0.25, 0.4902], ["Zr", "4a", 0, 0, 0], ["S", "4c", 0.4951, 0.25, 0.5633], ["S", "8d", 0.2105, 0.533, 0.7105]], "relaxed_in": "r²SCAN+rVV10", "starting_structure": "a calculated one from the Materials Project"}, "ground_state": {"method": "r²SCAN+rVV10", "program": "our DFT code", "energy_above_hull_meV_per_atom": 0, "magnetic_order": "none"}, "notes_on_the_results": {"notes": ["Aligned by the mean electrostatic potential, HSE06's valence-band top lies 0.35 eV below r²SCAN+rVV10's, and its conduction-band bottom 0.13 eV above r²SCAN+rVV10's, whose gap is 1.33 eV with the supercell's settings. Unless it is said below, a deep level stays put while those edges move, so its depth changes by that edge's shift.", "The level (+1/0) is shallow: no deeper state of its electron was found by a search that began in PBEsol, and a hydrogen-like model with a calculated band mass of 0.36 free-electron masses binds it by under 0.01 eV. No negative state was found to be stable in the gap (though the crossing (+1/−1) lies only 0.26 eV inside the conduction band).", "At a charge of +1, it has 1 S at 1.39 Å.", "At a charge of −1 it or the atoms near it can rearrange, but the best such structure that was found misses being stable by 0.53 eV where it comes nearest: it has 1 Zr at 1.83 Å and 1 Ba at 2.41 Å.", "H₂ is taken as no richer than at 1000 K and 1 bar, and all else is at 0 K. Steam and hydrogen's other gaseous compounds are counted only as solids at 0 K, so in a crystal that hydrogen reduces easily the true formation energy is higher. With the Fermi level less than 0.27 eV above the valence-band top its energy is below zero, so it would form until it had pushed the Fermi level back."]}, "run_times": {"this_property": ["Our DFT code, r²SCAN single point, 2 runs (20 atoms): 14 s (24 k-points) and 29 s (90 k-points) on 4 vCPUs (Intel Xeon 6975P-C).", "Our DFT code, r²SCAN single point with band energies, 4 runs (20 atoms): from 12 s (32 k-points, bands at 4 k-points) to 36 s (24 k-points, bands at 57 k-points) on 4 vCPUs, summing to 1.8 min.", "Our DFT code, HSE06 single point with band energies (20 atoms, 32 k-points, bands at 4 k-points): 2.2 min on 32 vCPUs (AMD EPYC).", "Our DFT code, r²SCAN DFPT Γ-point phonons, permittivity and Born charges with their ground state (20 atoms, 72 k-points, further k-points of its own for the field's response): 2.7 min on 16 vCPUs (AMD EPYC).", "pydefect, finite-size charge corrections, 13 runs: 2 to 3 s each on 4 vCPUs (AMD EPYC), summing to 31 s.", "Its runs, timed or not, include those on the perfect crystal, and any on an element, but not those behind its hull of competing phases."]}}